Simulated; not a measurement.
{"formula": "SrSO4", "space_group": "Pnma", "property": "relaxed structure and ground state", "method": {"name": "PBE+D3", "program": "dft", "in_general": "The crystal is relaxed with density functional theory in a plane-wave PAW code, using PBE+D3, with spin. That is PBE, a GGA functional, with the D3(BJ) correction for dispersion forces. DFT starts from a learned potential's guess (PET-MAD or PET-OMat) where that lies near the starting structure, and from the starting structure too where the guess goes far. A few collinear magnetic orders are tried wherever a moment survives, and the relaxation keeps the starting symmetry unless such an order lowers it. All this is at 0 K, for perfectly ordered crystals, without zero-point energy, spin–orbit coupling or a Hubbard U."}, "structure": {"cell": {"a": 8.373, "b": 5.385, "c": 6.904}, "sites": [["Sr", "4c", 0.1838, 0.25, 0.1579], ["S", "4c", 0.0621, 0.25, 0.6837], ["O", "4c", 0.1954, 0.25, 0.5409], ["O", "4c", 0.4038, 0.25, 0.9099], ["O", "8d", 0.0775, 0.0242, 0.8109]], "relaxed_in": "PBE+D3", "starting_structure": "a measured one from the Crystallography Open Database", "before_relaxation": {"space_group": "Pnma", "cell": {"a": 8.355, "b": 5.346, "c": 6.867}, "sites": [["Sr", "4c", 0.1839, 0.25, 0.1582], ["S", "4c", 0.062, 0.25, 0.685], ["O", "4c", 0.1929, 0.25, 0.5418], ["O", "4c", 0.4048, 0.25, 0.9077], ["O", "8d", 0.0778, 0.0256, 0.8107]]}}, "values": {"volume_Å3_per_atom": 12.97, "density_g_per_cm3": 3.92, "formation_energy_eV_per_atom": -2.301, "band_gap_eV": 6.1, "least_direct_gap_eV": 6.17, "magnetic_order": "none"}, "measured": ["Measured at an unlisted temperature: a = 8.355 Å, b = 5.346 Å and c = 6.867 Å (Jacobsen et al., The Canadian Mineralogist 36, 1053, 1998; COD 9004483). The relaxed volume is 1.5% larger. In the measured cell, the relaxed fractional coordinates put every atom within 0.03 Å of its measured place."], "notes_on_the_results": {"notes": ["Relaxed SrSO₄: space group Pnma, 24 atoms in the primitive cell, 12.97 Å³ per atom, 3.92 g/cm³", "Neighbours: Sr has 10 O at 2.52 to 2.99 Å [2 more O at 3.29 Å]. S has 4 O (1 at 1.48, 1 at 1.49 and 2 at 1.51 Å). O1 has 1 S at 1.49 Å and 3 Sr (1 at 2.65 and 2 at 2.99 Å). O2 has 1 S at 1.48 Å and 1 Sr at 2.52 Å. O3 has 1 S at 1.51 Å and 3 Sr (1 at 2.65, 1 at 2.70 and 1 at 2.83 Å).", "Formation energy: −2.301 eV per atom, from fcc Sr (space group Fm-3m), orthorhombic S₈ (space group Fddd) and O₂ molecules.", "Magnetism: no moments survive from a start with parallel spins.", "Band gap (PBE+D3): 6.10 eV, indirect, from a point near k = (0, 0, 0.3) to Γ. At their nearest, the two edges' k-points lie 0.27 Å⁻¹ apart. The least direct gap is 6.17 eV, at Γ. Here k is in the reciprocal axes of the conventional cell."]}, "run_times": {"this_calculation": ["PBE+D3 single point, 2 runs (24 atoms): 8 s (120 k-points) and 13 s (36 k-points, spin-polarised) on 4 vCPUs (AMD EPYC).", "PBE+D3 relaxation (24 atoms, 36 k-points, 7 steps): 75 s on 4 vCPUs (Intel Xeon).", "PBE+D3 single point with band energies (24 atoms, 36 k-points, bands at 73 k-points): 9 s on 16 vCPUs (Intel Xeon).", "PBE+D3 single point with band energies (24 atoms, 36 k-points, bands at 21 k-points): 9 s on 4 vCPUs (AMD EPYC).", "s-dftd3, D3 dispersion energies at several volumes (24 atoms): 2 s on 4 vCPUs (Intel Xeon).", "Together these used 9.5 vCPU-minutes."]}}